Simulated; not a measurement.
{"formula": "CsRuV2O8", "space_group": "C2/m", "property": "refractive index and optical absorption", "method": {"name": "r²SCAN by independent particles, moved to HSE06's gap, without excitons, local fields, phonons or spin–orbit coupling", "program": "dft", "known_error": "We have no test on magnets, and in our tests on 54 other crystals with direct gaps over 1.2 eV, it missed the refractive index measured below the gap by 3% on average."}, "notes": ["The onsets share the error of HSE06's gap. In our one test on a magnet of a 4d or 5d metal HSE06's gap was about 2 eV wider than the measured one, and in 44 magnetic insulators of 3d metals it missed by 0.7 eV on average.", "The remaining notes are on the crystal's structure and ground state.", "r²SCAN can choose the wrong magnetic order, or give one to a crystal that really has none."], "caution": "Some of these results are doubtful; see the notes after them.", "values": {"refractive_index_at_long_wavelengths": 2.16, "electronic_permittivity": 4.66, "refractive_index_at_589_nm": 2.42, "refractive_index_at_589_nm_by_polarisation": {"at 25° from c": 2.24, "at 20° from a": 2.31, "along b": 2.68}, "birefringence_at_long_wavelengths": 0.15, "birefringence_at_589_nm": 0.442, "abbe_number": null, "onset_of_direct_absorption_at_1_per_μm_eV": 2.22, "onset_above_band_gap_eV": 0.0, "onset_of_direct_absorption_at_10_per_μm_eV": 2.55, "direct_absorption_at_589_nm_per_μm": 0, "efficiency_of_an_ideal_solar_cell_0.5_μm_thick_by_direct_absorption_percent": 17.2}, "structure": {"cell": {"a": 8.908, "b": 5.578, "c": 8.486, "beta": 94.77}, "sites": [["Cs", "2a", 0, 0, 0], ["Ru", "2c", 0, 0, 0.5], ["V", "4i", 0.3704, 0, 0.6839], ["O", "4i", 0.214, 0, 0.5499], ["O", "4i", 0.3251, 0, 0.8645], ["O", "8j", 0.0213, 0.2416, 0.3415]], "relaxed_in": "r²SCAN", "starting_structure": "a calculated one from the Open Quantum Materials Database"}, "ground_state": {"method": "r²SCAN", "program": "dft", "energy_above_hull_meV_per_atom": 9, "magnetic_order": "antiferromagnetic"}, "notes_on_the_results": {"notes": ["Every transition is moved up by 1.18 eV, which makes the least direct gap 2.22 eV, as in HSE06. That is also its band gap.", "The transition across r²SCAN's least direct gap is weak: its Kane energy 2|p|²/m is 0.13 eV, as a mean over polarisations. No transition at that point up to 3.0 eV higher has a mean Kane energy of 1 eV.", "Some polarisation reaches 1 per μm at 2.22 eV, and at 2.74 eV all of them do, a spread of 0.52 eV. The first polarisation lies at 14° from b and the last nearly perpendicular to the ab plane, 89° apart.", "Up to 9 eV, the mean ε₂, smoothed by 0.1 eV, has 5 peaks, of which the lowest in energy and the most prominent are 3.3 at 2.8 eV, 5.5 at 3.7 eV, 4.3 at 6.3 eV and 4.0 at 8.3 eV.", "The mean index rises by 0.4216 from 656 to 486 nm, for an Abbe number of 3.4, which doesn't count, since the crystal absorbs at or near those wavelengths.", "Sunlight (AM1.5G) offers 10.3 mA/cm² above the band gap of 2.22 eV, of which a film 500 nm thick on a mirror, with no reflection at its front, absorbs 9.8. With only the radiative loss of a perfect absorber with that gap, a film's efficiency would be 17.2%. That is as uncertain as the absorption near the edge.", "The shift exceeds the gap that it corrects, so the strength of the absorption near the edge is uncertain. Where that absorption is strong, the index is uncertain too, even at long wavelengths. In a magnet one shift for all transitions is crude, and those within an ion's own shell, which colour many such crystals, are missing. Its magnetic order, with its orbitals, has less symmetry than the given structure, and so adds to any difference between polarisations. Domains, or warmth, would average that part out.", "The remaining notes are on the crystal's structure and ground state.", "In its magnetic order, a distortion shifts atoms by up to 0.02 Å, which is averaged out in the structure that is given.", "Without a U, the gap in r²SCAN of a compound with moments on an open d shell can be several times too narrow.", "The ground state leaves out spin–orbit coupling, which is strong on Ru, and can change or remove the moments, and with them the order and any gap."]}, "run_times": {"this_property": ["HSE06 single point with band energies (24 atoms, 16 k-points, bands at 1 k-point, spin-polarised): 49 s on 16 vCPUs (Intel Xeon).", "r²SCAN single point with independent-particle optics (24 atoms, 112 k-points, 213 bands, k·p interpolation between the k-points, spin-polarised): 96 s on 16 vCPUs (AMD EPYC).", "r²SCAN single point with independent-particle optics (24 atoms, 112 k-points, 1 k-point for the optics, 63 empty bands, spin-polarised): 73 s on 16 vCPUs (Intel Xeon).", "Together these used 58 vCPU-minutes."]}}